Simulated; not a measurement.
{"formula": "Sr3SnS4", "space_group": "Pmm2", "property": "large polarons", "method": {"name": "r²SCAN+rVV10, by Fröhlich's model and Feynman's solution of it, from the band masses, the Born charges and the vibrations at Γ, with the response to a field in r²SCAN", "program": "dft", "known_error": "In our tests on six simple semiconductors and halides, the electrons' coupling lay within 20% of the value that follows from measurements in five (listed by Devreese, arXiv:cond-mat/0004497) and was half of it in CuCl (whose measured phonon we took from memory), and holes, edges of d or f bands and compounds of Pb, Bi or Po weren't tested."}, "notes": ["Spin–orbit coupling is left out. Where an edge is made of the levels of Sn, other than s levels, it can change that carrier's mass severalfold, and the other values change with the mass.", "Masses are in electron masses, at the polar phonons' energy from each band edge, and α is the Fröhlich coupling. The model leaves out short-range forces, which can trap a carrier whatever its α.", "Here k is in the reciprocal vectors of the cell that is given."], "caution": "Some of these results are doubtful; see the notes after them.", "values": {"electron_frohlich_coupling": 1.77, "electron_polaron_binding_meV": 51, "electron_polaron_mass_m_e": 0.52, "hole_frohlich_coupling": 1.56, "hole_polaron_binding_meV": 45, "hole_polaron_mass_m_e": 0.42, "mean_longitudinal_polar_phonon_meV": 28}, "structure": {"cell": {"a": 4.207, "b": 11.939, "c": 4.259}, "sites": [["Sr", "1a", 0, 0, 0], ["Sr", "2h", 0.5, 0.2536, 0.4984], ["Sn", "1b", 0, 0.5, 0.0011], ["S", "1c", 0.5, 0, 0.4997], ["S", "1d", 0.5, 0.5, 0.4058], ["S", "2g", 0, 0.252, 0.0009]], "relaxed_in": "r²SCAN+rVV10", "starting_structure": "a calculated one from the Open Quantum Materials Database"}, "ground_state": {"method": "r²SCAN+rVV10", "program": "dft", "energy_above_hull_meV_per_atom": 28, "magnetic_order": "none"}, "notes_on_the_results": {"notes": ["ε∞ is 6.67 and ε₀ is 26.6, and 1/ε∞ − 1/ε₀, as a mean over directions, is 0.111. The longitudinal polar modes that screen most lie between 14 and 35 meV.", "Electrons, at the zone-boundary point k = (0, 0, 0.5): the conductivity mass is 0.31, and α uses ⟨√m⟩² = 0.45. Summed over the polar modes, α is 1.77, and with a mean phonon of 28 meV the length √(ħ/2mω) is 17.3 Å. The polaron is bound by 51.0 meV, and its mass is 0.52. With the band's anisotropy, the coupling adds to the polaron's mass, to first order, as α = 2.55 would in a round band. By direction and band, the masses run from about 0.13 to 15 or more, so one mass stands for them only roughly. The band is no ellipsoid, and by a rough estimate its warping could change the polaron's mass by a tenth to a fifth. At the zone-boundary point k = (0, 0.5, 0.5) the conduction bands are within 0.03 eV of this edge, which a parabola with that conductivity mass wouldn't be, so the electrons' values are rough.", "Holes, at the zone-boundary point k = (0, 0.5, 0.5): the conductivity mass is 0.29, and α uses ⟨√m⟩² = 0.36. Summed over the polar modes, α is 1.56, and with a mean phonon of 28 meV the length √(ħ/2mω) is 19.5 Å. The polaron is bound by 44.6 meV, and its mass is 0.42. With the band's anisotropy, the coupling adds to the polaron's mass, to first order, as α = 1.95 would in a round band. By direction and band, the masses run from about 0.15 to 2.8 or more, so one mass stands for them only roughly.", "Each band within 0.12 eV of an edge is calculated out to 0.4 Å⁻¹ from it, and interpolated smoothly between the calculated directions. The conductivity mass is from the carriers' mean squared speed in those bands, by Boltzmann's weights. Their kT is set to two fifths of the phonons' energy, so that a parabolic band's current would be carried at that energy.", "For the coupling and the range of masses, a band is taken as a parabola in each direction, which understates α and the polaron's mass where it flattens further out. Where it doesn't reach the phonons' energy, the parabola is fitted where it comes nearest to that, and is rough. In the coupling, a split-off band counts by its Boltzmann factor at 300 K, or is left out if it's over 0.04 eV away and flat in some direction. A polaron's mass is the conductivity mass times the factor that Feynman's whole solution gives for the ellipsoid that best fits its band.", "With so narrow a calculated gap, ε∞ and a light band's mass can be far off, and the polarons' values with them.", "The remaining notes are on the crystal's structure and ground state.", "At its size, the gap in r²SCAN+rVV10 is typically 20 to 40% too narrow, by our tests, and can be under half the real one."]}, "run_times": {"this_property": ["r²SCAN+rVV10 finite-difference Γ-point phonons with their ground state (8 atoms, 120 k-points): 53 s on 16 vCPUs (Intel Xeon).", "r²SCAN DFPT permittivity and Born charges with their ground state (8 atoms, 120 k-points, 200-point k-mesh for the density and further k-points of its own for the field's response): 62 s on 16 vCPUs (Intel Xeon).", "r²SCAN+rVV10 single point with band energies, 3 runs (8 atoms, 50 k-points): from 9 s (bands at 4 k-points) to 15 s (bands at 56 k-points) on 4 vCPUs (Intel Xeon), summing to 39 s.", "Together these used 33 vCPU-minutes."]}}